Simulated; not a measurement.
{"formula": "Sr2RhIr3As4", "space_group": "P-4m2", "property": "electric field gradients and quadrupole couplings", "method": {"name": "r²SCAN", "program": "dft", "known_error": "These runs use the DFT code's usual PAW data, as the ground state did."}, "notes": ["The gradients are for atoms at rest. Vzz is the tensor's principal value of largest size. A coupling is the size of eQVzz/h, for the isotope's tabulated quadrupole moment Q (Stone, IAEA, INDC(NDS)-0833, 2021). A site's number counts its element's sites in the structure's order.", "Spin–orbit coupling is left out, which can move the gradients at and beside Ir. In our tests it moved some heavy elements' by next to nothing, and Bi's in Bi₂Se₃ by over half.", "The gradients are those of the magnetic state, whose order, uneven filling of the orbitals or slight distortion can give a site a gradient or an asymmetry that the structure's symmetry forbids. Where it makes a site's atoms differ, the largest is given. An NQR line leaves out the hyperfine field of that order, which would split it."], "caution": "Some of these results are doubtful; see the notes after them.", "values": {"sites": {"Sr": {"Vzz_1e21_V_per_m2": -0.61, "asymmetry": 0.47, "isotope": "87Sr", "quadrupole_coupling_size_MHz": 4.48, "highest_NQR_line_MHz": 0.734}, "Rh": {"Vzz_1e21_V_per_m2": -1.64, "asymmetry": 0.0}, "Ir1": {"Vzz_1e21_V_per_m2": -4.64, "asymmetry": 0.0, "Vzz_axis": "along c", "isotope": "191Ir", "quadrupole_coupling_size_MHz": 91.6, "highest_NQR_line_MHz": 45.8}, "Ir2": {"Vzz_1e21_V_per_m2": -5.18, "asymmetry": 0.06, "Vzz_axis": "along c (towards a neighbouring As)", "isotope": "191Ir", "quadrupole_coupling_size_MHz": 102, "highest_NQR_line_MHz": 51.1}, "As1": {"Vzz_1e21_V_per_m2": -8.21, "asymmetry": 0.0, "isotope": "75As", "quadrupole_coupling_size_MHz": 61.7, "highest_NQR_line_MHz": 30.9}, "As2": {"Vzz_1e21_V_per_m2": -8.16, "asymmetry": 0.0, "isotope": "75As", "quadrupole_coupling_size_MHz": 61.4, "highest_NQR_line_MHz": 30.7}, "As3": {"Vzz_1e21_V_per_m2": -2.67, "asymmetry": 0.27, "isotope": "75As", "quadrupole_coupling_size_MHz": 20.0, "highest_NQR_line_MHz": 10.1}}}, "structure": {"cell": {"a": 4.357, "c": 9.911}, "sites": [["Sr", "2g", 0, 0.5, 0.257], ["Rh", "1a", 0, 0, 0], ["Ir", "1b", 0.5, 0.5, 0], ["Ir", "2g", 0, 0.5, 0.6159], ["As", "1c", 0.5, 0.5, 0.5], ["As", "1d", 0, 0, 0.5], ["As", "2g", 0, 0.5, 0.867]], "relaxed_in": "r²SCAN", "starting_structure": "a calculated one from the Alexandria database"}, "ground_state": {"method": "r²SCAN", "program": "dft", "energy_above_hull_meV_per_atom": 43, "magnetic_order": "ferromagnetic", "kind_of_order_is_decided_in_this_method": false}, "notes_on_the_results": {"notes": ["By Löwdin's projections in the DFT code, Ir1's d orbitals hold 8.11 electrons, and dxy + dx²−y² − (dxz + dyz)/2 − dz² is −0.24, with z along the axis of Vzz; Ir2's d orbitals hold 8.10 electrons, and dxy + dx²−y² − (dxz + dyz)/2 − dz² is −0.18, with z along the axis of Vzz. These counts move charge from anions to cations, so they compare only between sites with like neighbours, and to about 0.03 electron. A positive imbalance makes Vzz more positive, but uneven p orbitals, which aren't counted, often outweigh it.", "The gradient at Ir1 and Ir2 is less sure than the known error says.", "At Sr, Rh, As1, As2 and As3, a coarser mesh of k-points may change the gradient by up to a quarter, or by 0.04 × 10²¹ V/m² where it is small.", "The remaining notes are on the crystal's structure and ground state.", "The magnetic order is undecided, since the lowest states are too close to rank with confidence. DFT often gives a metal weak moments that the real one lacks, so this one's may not be real."]}, "run_times": {"this_property": ["r²SCAN single point with electric field gradients (10 atoms, 2,028 k-points, spin-polarised): 3.2 min on 16 vCPUs (Intel Xeon).", "r²SCAN single point with electric field gradients on a coarser k-mesh as a check (10 atoms, 968 k-points, spin-polarised): 4.9 min on 4 vCPUs (Intel Xeon).", "r²SCAN single point (10 atoms, 512 k-points, spin-polarised): 41 s on 16 vCPUs (AMD EPYC).", "Together these used 82 vCPU-minutes."]}}